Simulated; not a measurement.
{"material": "amorphous SiO₂/largely crystalline HfO₂ with an oxide layer of 75% Ti and 25% Sn", "family": "dipole layers between amorphous silica and largely crystalline hafnia", "design": {"dopant": "Sn", "codopant": "Ti", "share": 75}, "added_cations_1e14_per_cm2": {"Sn": 1.81, "Ti": 5.44}, "method": "Learned potentials made this structure. NEP89 quenched the two films, and PET-MAD relaxed them, and then, with every mass set to 25 u, melted the middle of the stack at 5000 K, held it at 3200 K for 4.5 ps, cooled it to 1400 K in 9 ps and then to 100 K, and relaxed it. r²SCAN at 500 eV (PAW, Γ point, dipole correction) then relaxed it for up to 12 steps, towards 0.12 eV/Å. Atoms tagged 0 stayed where the potentials put them, and those tagged 2 moved as one body. The undoped stacks' and crystalline oxides' values were calculated beforehand in the DFT code, with the same PAW files. A threshold shift is the vacuum step of a blank, which is the same stack with a layer of HfO₂, less this stack's.", "check_against_measurements": "This method missed its check: for six elements, differences between mean shifts were 0.32 V off, where 0.25 was allowed and predicting no change gives 0.44. That supports a large change's direction, and not its size. The other quantities are unchecked. No measured shift was compared for Sn. Measured with Ti alone, in other stacks: about +0.25 V for 1 nm of its oxide (Maeng et al., Applied Physics Letters 96, 082905, 2010).", "limits": "There is no silicon channel, gate metal or fixed charge, and the layer was put at the interface by hand. The potentials have no explicit long-range electrostatics. PET-MAD's energies favour large dipoles more than r²SCAN's do, so it probably exaggerates differences between layers. The slab's free faces can set its gap. The melt's height is fixed by an assumed volume for each oxide, which the added thickness mostly repeats.", "note": "This is one small glass. Its step scatters from glass to glass by 0.6 to 1.2 V, depending on the layer, so only the mean of many is a prediction. A state's shares are as the DFT code divides it among the atoms, and another division would give other shares.", "zero_of_the_shifts": "The blank only adds HfO₂ to HfO₂, which should shift nothing, yet its vacuum step lies 0.26 ± 0.05 V from that of the stack with no layer, for an unknown cause. So the zero of these shifts is unsure by about that much, and those from the blank were mostly more negative than the measured ones. This layer's mean shift is negative from the blank and positive from the stack with no layer, so the calculation doesn't show which way it moves a threshold.", "threshold_shift_of_all_cells_V": {"mean": -0.15, "standard_error": 0.065, "cells": 123, "mean_from_the_stack_with_no_layer": 0.126}, "r2SCAN": {"vacuum_step_hafnia_less_silica_eV": 0.268, "slab_gap_eV": 2.131, "highest_filled_state_shares": {"Si": 0.0, "O": 0.94, "Hf": 0.04, "Ti": 0.01, "Sn": 0.0}, "lowest_empty_state_shares": {"Si": 0.02, "O": 0.22, "Hf": 0.0, "Ti": 0.76, "Sn": 0.0}, "threshold_shift_V": -1.894, "largest_force_left_eV_per_angstrom": 0.116, "dopants": {"Sn": {"effective_coordination_number": 4.54, "oxygen_bond_angstrom": 2.007, "share_of_its_oxygens_on_Si": 0.1, "share_of_its_oxygens_on_Hf": 0.8}, "Ti": {"effective_coordination_number": 4.11, "oxygen_bond_angstrom": 1.851, "share_of_its_oxygens_on_Si": 0.42, "share_of_its_oxygens_on_Hf": 0.58}}, "Si_O_Si_bridges": 41, "oxygens_on_one_Si": 14, "O_O_bonds": 0}, "structure_from_the_learned_potentials": {"cell_angstrom": [10.5, 10.5, 29.0], "elements": "Si Si O O Si O O Si O Si Si Si O O O O Si Si O O O O Si O O O O O Si O Si O O O O O Si O Si O Si O O O O O O O O O Si O Si Si Si Si O Si O O O O O Si Si O O O O O O Si O O O O O O Hf O O O O O Hf O O Hf O Hf O O Hf O O O Hf Hf O Hf Hf O O Hf O O O O Hf Hf O Hf Hf Hf O O O O Hf O O O O O O O Hf O Hf Hf O O Hf O O O O Hf Hf Hf O Hf O O Ti Ti Sn O Ti O O O O Ti O O Ti Sn O O O O O O O Ti O O", "tags": "100111101110010111010010101001011010100111000111111010001110000100111010112212212112222221111121121222211212222121211112221111112122212121211122111111111111111111111111", "positions_angstrom": [[6.947, 2.709, 14.439], [10.06, 7.42, 6.236], [2.42, 7.739, 7.375], [3.402, 7.784, 9.582], [9.55, 2.365, 13.207], [0.485, 3.306, 9.423], [6.572, 3.201, 10.123], [6.4, 3.985, 6.783], [6.597, 0.771, 10.921], [0.743, 0.24, 12.08], [9.558, 3.013, 10.101], [7.18, 6.887, 5.93], [9.618, 8.591, 7.288], [1.591, 0.634, 10.688], [2.889, 2.609, 8.299], [0.414, 9.313, 9.318], [10.298, 5.245, 13.94], [7.271, 4.522, 9.537], [6.654, 5.325, 5.84], [8.863, 8.981, 15.234], [2.307, 5.9, 5.579], [6.117, 7.909, 5.199], [3.806, 4.946, 11.384], [0.992, 3.598, 6.773], [4.142, 4.163, 9.969], [8.722, 7.001, 5.37], [9.099, 7.774, 10.735], [6.251, 1.048, 8.347], [8.091, 9.01, 7.653], [4.856, 6.169, 11.512], [3.432, 8.661, 8.225], [9.398, 2.821, 11.666], [0.686, 6.63, 9.625], [0.709, 1.144, 8.22], [5.497, 2.071, 14.698], [4.889, 4.062, 7.352], [6.277, 6.811, 11.226], [2.571, 5.163, 8.053], [4.986, 8.916, 5.824], [1.746, 8.196, 11.391], [1.446, 0.044, 9.147], [9.811, 10.162, 11.478], [0.806, 8.001, 5.332], [0.138, 6.085, 6.997], [6.625, 2.439, 6.202], [6.863, 3.873, 13.28], [8.612, 1.924, 9.366], [7.222, 6.524, 12.508], [5.391, 5.844, 14.601], [6.812, 5.982, 9.921], [2.112, 7.073, 10.302], [2.778, 10.134, 8.218], [9.523, 9.242, 10.17], [1.266, 2.675, 8.108], [3.678, 4.028, 8.419], [6.469, 0.862, 6.722], [2.417, 5.686, 11.021], [2.775, 8.882, 12.475], [8.882, 4.564, 9.982], [7.447, 4.266, 7.982], [7.717, 10.283, 6.666], [4.834, 8.659, 7.431], [3.55, 8.438, 5.138], [6.991, 1.664, 9.672], [1.484, 5.181, 6.827], [7.299, 7.582, 7.416], [1.692, 9.912, 13.092], [8.257, 9.576, 9.18], [1.263, 5.6, 14.395], [5.354, 0.035, 5.797], [6.213, 8.35, 10.82], [2.321, 7.546, 5.76], [2.166, 5.938, 18.46], [0.161, 2.092, 19.202], [3.735, 4.326, 23.811], [6.18, 7.82, 23.859], [10.385, 4.473, 19.915], [6.5, 6.068, 22.047], [7.617, 0.821, 22.327], [6.688, 7.98, 16.318], [3.779, 6.065, 21.85], [2.944, 9.146, 17.924], [2.612, 7.92, 20.199], [9.034, 9.568, 21.85], [7.617, 4.32, 22.333], [8.988, 7.821, 23.808], [3.734, 0.821, 23.802], [2.368, 7.818, 22.328], [6.175, 0.816, 23.852], [7.039, 9.684, 15.248], [8.206, 0.841, 20.185], [7.915, 4.3, 20.246], [9.322, 9.43, 19.769], [0.186, 7.498, 16.912], [8.981, 0.823, 23.803], [6.89, 0.728, 16.459], [4.033, 9.606, 19.762], [10.282, 6.068, 23.436], [0.058, 1.47, 16.552], [2.368, 4.32, 22.333], [5.033, 9.566, 23.43], [6.499, 2.571, 22.044], [1.254, 9.569, 22.049], [1.379, 7.888, 18.43], [3.341, 7.689, 13.353], [6.179, 4.316, 23.862], [2.463, 2.867, 18.202], [9.027, 2.574, 21.85], [5.031, 6.067, 23.438], [2.365, 0.82, 22.331], [3.778, 2.576, 21.852], [8.914, 7.336, 16.251], [7.62, 7.818, 22.332], [6.768, 0.822, 18.532], [1.249, 6.068, 22.041], [5.446, 9.554, 18.205], [4.852, 9.805, 15.513], [0.458, 9.854, 18.681], [1.476, 1.018, 17.896], [8.986, 4.326, 23.808], [3.781, 9.566, 21.846], [1.248, 2.569, 22.041], [2.693, 0.752, 19.918], [2.569, 4.252, 20.27], [0.002, 4.351, 17.293], [7.972, 9.496, 18.332], [3.26, 5.979, 14.256], [7.885, 7.779, 20.256], [10.28, 9.568, 23.438], [4.035, 2.617, 19.613], [0.93, 7.816, 23.858], [0.924, 0.82, 23.86], [5.03, 2.569, 23.437], [7.634, 3.545, 15.687], [0.928, 4.316, 23.858], [8.138, 2.464, 18.278], [3.737, 7.819, 23.801], [3.954, 6.045, 19.681], [10.279, 2.569, 23.435], [6.584, 7.844, 18.618], [2.968, 1.027, 16.441], [9.024, 5.949, 19.77], [6.504, 9.567, 22.039], [9.027, 6.071, 21.85], [6.98, 5.513, 14.014], [4.708, 1.146, 16.166], [9.282, 2.934, 16.675], [10.34, 7.587, 19.74], [5.812, 9.848, 11.765], [0.304, 1.389, 13.117], [5.09, 1.96, 17.818], [8.189, 1.732, 13.867], [5.321, 0.866, 20.029], [1.315, 4.266, 18.699], [8.118, 6.495, 18.01], [3.614, 4.387, 12.854], [9.158, 2.73, 19.886], [4.355, 8.256, 16.658], [6.573, 9.675, 13.312], [9.963, 3.64, 14.13], [4.989, 4.362, 19.563], [5.187, 7.806, 20.134], [3.106, 6.968, 15.939], [4.941, 6.764, 17.938], [10.144, 5.612, 12.343], [9.835, 6.173, 10.695], [3.994, 9.754, 11.862], [8.971, 5.95, 14.713]]}, "structure_after_r2SCAN": {"cell_angstrom": [10.5, 10.5, 29.0], "elements": "Si Si O O Si O O Si O Si Si Si O O O O Si Si O O O O Si O O O O O Si O Si O O O O O Si O Si O Si O O O O O O O O O Si O Si Si Si Si O Si O O O O O Si Si O O O O O O Si O O O O O O Hf O O O O O Hf O O Hf O Hf O O Hf O O O Hf Hf O Hf Hf O O Hf O O O O Hf Hf O Hf Hf Hf O O O O Hf O O O O O O O Hf O Hf Hf O O Hf O O O O Hf Hf Hf O Hf O O Ti Ti Sn O Ti O O O O Ti O O Ti Sn O O O O O O O Ti O O", "tags": "100111101110010111010010101001011010100111000111111010001110000100111010112212212112222221111121121222211212222121211112221111112122212121211122111111111111111111111111", "positions_angstrom": [[7.531, 2.55, 14.862], [10.06, 7.42, 6.236], [2.42, 7.739, 7.375], [3.409, 7.768, 9.57], [9.828, 2.426, 13.184], [0.479, 3.313, 9.412], [6.584, 3.189, 10.136], [6.4, 3.985, 6.783], [6.667, 0.715, 10.948], [0.919, 0.269, 12.028], [9.557, 3.046, 10.119], [7.18, 6.887, 5.93], [9.618, 8.591, 7.288], [1.76, 0.596, 10.634], [2.889, 2.609, 8.299], [0.456, 9.297, 9.318], [10.594, 5.265, 14.017], [7.271, 4.518, 9.533], [6.654, 5.325, 5.84], [9.363, 8.725, 15.445], [2.307, 5.9, 5.579], [6.117, 7.909, 5.199], [3.926, 4.945, 11.42], [0.992, 3.598, 6.773], [4.181, 4.196, 9.958], [8.722, 7.001, 5.37], [9.158, 7.856, 10.821], [6.251, 1.048, 8.347], [8.091, 9.01, 7.653], [4.975, 6.184, 11.582], [3.432, 8.661, 8.225], [9.426, 2.896, 11.687], [0.704, 6.614, 9.794], [0.709, 1.144, 8.22], [6.105, 1.852, 15.119], [4.889, 4.062, 7.352], [6.411, 6.742, 11.194], [2.571, 5.163, 8.053], [4.986, 8.916, 5.824], [1.918, 8.202, 11.492], [1.469, 0.039, 9.125], [9.942, 10.248, 11.455], [0.806, 8.001, 5.332], [0.138, 6.085, 6.997], [6.625, 2.439, 6.202], [7.287, 3.887, 13.926], [8.622, 1.934, 9.394], [7.568, 6.198, 12.213], [5.774, 6.14, 14.406], [6.728, 5.983, 9.781], [2.168, 7.065, 10.398], [2.778, 10.134, 8.218], [9.575, 9.284, 10.188], [1.266, 2.675, 8.108], [3.678, 4.028, 8.419], [6.469, 0.862, 6.722], [2.532, 5.688, 11.108], [2.903, 8.885, 12.618], [8.872, 4.596, 10.004], [7.447, 4.266, 7.982], [7.717, 10.283, 6.666], [4.834, 8.659, 7.431], [3.55, 8.438, 5.138], [7.003, 1.638, 9.702], [1.484, 5.181, 6.827], [7.299, 7.582, 7.416], [1.798, 9.958, 13.109], [8.301, 9.58, 9.178], [1.546, 5.643, 14.496], [5.354, 0.035, 5.797], [6.392, 8.317, 10.982], [2.321, 7.546, 5.76], [2.835, 5.521, 18.735], [0.855, 1.674, 19.524], [4.436, 3.889, 24.134], [6.881, 7.383, 24.181], [11.034, 4.06, 20.159], [7.201, 5.631, 22.369], [8.318, 0.383, 22.649], [7.246, 7.632, 16.518], [4.48, 5.628, 22.173], [3.618, 8.702, 18.215], [3.286, 7.491, 20.496], [9.735, 9.131, 22.172], [8.318, 3.882, 22.655], [9.689, 7.384, 24.13], [4.435, 0.384, 24.124], [3.069, 7.38, 22.651], [6.876, 0.379, 24.174], [7.529, 9.385, 15.416], [8.874, 0.359, 20.496], [8.603, 3.862, 20.558], [9.983, 8.983, 20.088], [0.766, 7.185, 17.194], [9.682, 0.385, 24.126], [7.522, 0.299, 16.75], [4.703, 9.162, 20.091], [10.983, 5.631, 23.758], [0.751, 0.949, 16.897], [3.069, 3.882, 22.655], [5.734, 9.129, 23.753], [7.2, 2.133, 22.367], [1.955, 9.132, 22.371], [2.025, 7.454, 18.716], [3.375, 7.735, 13.601], [6.88, 3.878, 24.185], [3.162, 2.432, 18.553], [9.728, 2.136, 22.173], [5.732, 5.63, 23.761], [3.066, 0.383, 22.654], [4.479, 2.139, 22.175], [9.466, 7.133, 16.562], [8.321, 7.381, 22.655], [7.442, 0.362, 18.851], [1.95, 5.631, 22.364], [6.125, 9.131, 18.54], [5.429, 9.446, 15.834], [1.153, 9.41, 19.065], [2.17, 0.572, 18.287], [9.687, 3.889, 24.131], [4.482, 9.129, 22.169], [1.949, 2.132, 22.364], [3.381, 0.313, 20.232], [3.248, 3.855, 20.582], [0.749, 3.854, 17.545], [8.682, 9.011, 18.584], [3.542, 5.961, 14.327], [8.544, 7.353, 20.563], [10.982, 9.13, 23.76], [4.728, 2.203, 19.961], [1.631, 7.379, 24.181], [1.625, 0.383, 24.182], [5.731, 2.132, 23.76], [8.416, 3.064, 16.117], [1.63, 3.879, 24.181], [8.83, 1.993, 18.631], [4.438, 7.382, 24.123], [4.606, 5.608, 20.002], [10.98, 2.132, 23.758], [7.226, 7.41, 18.931], [3.609, 0.655, 16.784], [9.671, 5.538, 20.072], [7.205, 9.13, 22.361], [9.728, 5.633, 22.172], [7.356, 5.656, 13.998], [5.332, 0.806, 16.523], [10.006, 2.414, 17.067], [11.007, 7.127, 20.025], [6.034, 9.8, 11.976], [0.629, 1.554, 12.926], [5.774, 1.544, 18.165], [8.599, 1.665, 13.927], [6.01, 0.432, 20.353], [2.008, 3.84, 18.984], [8.759, 6.108, 18.29], [3.831, 4.368, 12.897], [9.845, 2.325, 20.229], [5.015, 7.828, 16.929], [6.935, 9.564, 13.454], [10.323, 3.673, 14.066], [5.672, 3.947, 19.891], [5.864, 7.35, 20.447], [3.719, 6.6, 16.14], [5.574, 6.348, 18.212], [10.371, 5.735, 12.448], [9.809, 6.208, 10.855], [4.211, 9.689, 12.088], [9.291, 5.915, 14.85]]}, "run_times": ["melt and quench of 2 cells with the learned potential PET-MAD, 64 runs (168 atoms): 2,200 to 5,316 s each on 4 vCPUs (AMD EPYC, Intel Xeon).", "r²SCAN relaxation, 128 runs (168 atoms): 105 to 1,274 s each on 16 vCPUs (AMD EPYC, Intel Xeon).", "HSE06 single point, 4 runs (168 atoms): 670 to 1,073 s each on 16 vCPUs (AMD EPYC, Intel Xeon)."]}